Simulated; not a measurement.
{"formula": "In6GaSn2", "space_group": "C2/m", "property": "Bader charges", "method": {"name": "r²SCAN, with Bader's analysis of the density", "program": "our DFT code", "known_error": "In our tests on over 100 crystals, our DFT code's and VASP's mean charges of an element differed by 0.01 e in the median, and by about 0.3 e at most, in perchlorates, where our DFT code's match a calculation with all the electrons."}, "notes": ["A Bader charge is not an oxidation state: in a salt it's usually smaller, and in an alloy it also counts how the atoms share the space.", "Our own script averages the atoms' charges, and gives any maximum of the density on a bond between two like atoms of a non-metal or metalloid to those atoms.", "Electrons between the atoms, as in an electride, count as an atom's unless the density has a maximum there.", "The values leave out spin–orbit coupling.", "The remaining notes are on the crystal's structure and ground state.", "r²SCAN puts grey tin, the reference for Sn, about 0.1 eV per atom too far below white tin, the metal (against the real difference in Mehl et al., arXiv:2010.07168). So a metal's formation energy can be about 0.1 eV too high for each Sn atom, as our fit to measured intermetallics also finds, with a wide scatter. That changes its energy above the hull only where elemental Sn is a competing phase."], "caution": "The crystal's structure or ground state is in some doubt; see the notes after the results.", "structure": {"cell": {"a": 11.668, "b": 4.354, "c": 10.336, "beta": 117.05}, "sites": [["In", "4i", 0.0341, 0, 0.3298], ["In", "4i", 0.3421, 0, 0.4277], ["In", "4i", 0.3514, 0, 0.117], ["Ga", "2a", 0, 0, 0], ["Sn", "4i", 0.3252, 0, 0.806]], "relaxed_in": "r²SCAN", "starting_structure": "a calculated one from the Alexandria database"}, "values": {"mean_charges_e": {"In": 0.06, "Ga": -0.1, "Sn": -0.13}, "mean_basin_volumes_Å3": {"In": 26.0, "Ga": 21.8, "Sn": 28.1}}, "ground_state": {"method": "r²SCAN", "program": "our DFT code", "energy_above_hull_meV_per_atom": 87, "magnetic_order": "none"}, "notes_on_the_results": {"notes": ["The remaining notes are on the crystal's structure and ground state.", "The crystal's relaxation moved far from the starting structure."]}, "run_times": {"this_property": ["Our DFT code, r²SCAN single point with Bader charges (9 atoms, 432 k-points): 8 s on 16 vCPUs (AMD EPYC)."]}}